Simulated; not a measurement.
{"formula": "BaCa2Y", "space_group": "P4/mmm", "property": "Bader charges", "method": {"name": "r²SCAN, with Bader's analysis of the density", "program": "our DFT code", "known_error": "In our tests on over 100 crystals, our DFT code's and VASP's mean charges of an element differed by 0.01 e in the median, and by about 0.3 e at most, in perchlorates, where our DFT code's match a calculation with all the electrons."}, "notes": ["A Bader charge is not an oxidation state: in a salt it's usually smaller, and in an alloy it also counts how the atoms share the space.", "Our own script averages the atoms' charges, and gives any maximum of the density on a bond between two like atoms of a non-metal or metalloid to those atoms."], "caution": "Some of these results are doubtful; see the notes after them.", "values": {"mean_charges_e": null}, "structure": {"cell": {"a": 4.325, "c": 9.552}, "sites": [["Ba", "1a", 0, 0, 0], ["Ca", "2h", 0.5, 0.5, 0.292], ["Y", "1b", 0, 0, 0.5]], "relaxed_in": "r²SCAN", "starting_structure": "a calculated one from the Alexandria database"}, "ground_state": {"method": "r²SCAN", "program": "our DFT code", "energy_above_hull_meV_per_atom": 115, "magnetic_order": "antiferromagnetic"}, "notes_on_the_results": {"notes": ["A run for this analysis departs from the ground state's: a moment differs by 0.33 μB. So one of the two isn't converged, or they are in different states. For that reason its figures, which follow, don't count as the crystal's values.", "Bader charges, in e, as each element's mean: Ba +0.55, Ca +0.64 and Y −1.80.", "The density has maxima away from the nuclei, whose 0.05 electrons per formula unit belong to no atom.", "The atoms' regions have mean volumes, in Å³, of: Ba 45.6, Ca 30.4 and Y 71.6.", "The remaining notes are on the crystal's structure and ground state.", "Only some starts reach its moments, and DFT often gives such a metal moments that the real one lacks, so this one's may not be real.", "In its magnetic order, a distortion strains the crystal by up to 0.3%, which is averaged out in the structure that is given."]}, "run_times": {"this_property": ["Our DFT code, r²SCAN single point with Bader charges, 2 runs (8 atoms, 800 k-points, spin-polarised): 72 to 73 s each on 16 vCPUs (AMD EPYC)."]}}